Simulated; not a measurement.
{"formula": "Ni9IrGa2", "space_group": "P4/mmm", "property": "Mössbauer parameters", "of": {"nucleus": "193Ir"}, "method": {"name": "r²SCAN", "program": "dft", "known_error": "These runs use the DFT code's usual PAW data, as the ground state did."}, "notes": ["The hyperfine field rests on the calculated magnetic order, leaves out its orbital and dipolar parts, which can be as large, and isn't given as a value. It has hardly been tested at this nucleus, and may be several times off.", "Spin–orbit coupling is left out, which can move the gradients at and beside Ir. In our tests it moved some heavy elements' by next to nothing, and Bi's in Bi₂Se₃ by over half.", "The gradients are those of the magnetic state, whose order, uneven filling of the orbitals or slight distortion can give a site a gradient or an asymmetry that the structure's symmetry forbids.", "The remaining notes are on the crystal's structure and ground state.", "The magnetic orders were compared without spin–orbit coupling, which is strong on Ir, and can change which is lowest.", "r²SCAN can give a metal moments that are too large, or that the real one lacks, and can choose the wrong order."], "structure": {"cell": {"a": 3.568, "c": 10.627}, "sites": [["Ni", "1a", 0, 0, 0], ["Ni", "2e", 0, 0.5, 0.5], ["Ni", "2g", 0, 0, 0.3343], ["Ni", "4i", 0, 0.5, 0.1687], ["Ir", "1c", 0.5, 0.5, 0], ["Ga", "2h", 0.5, 0.5, 0.3367]], "relaxed_in": "r²SCAN", "starting_structure": "a calculated one from the Alexandria database"}, "values": {"sites": {"Ir": {"isomer_shift_mm_per_s": 0.92, "quadrupole_splitting_mm_per_s": -0.31, "Vzz_1e21_V_per_m2": -2.0, "asymmetry": 0, "Vzz_axis": "along c", "contact_hyperfine_field_T": null}}}, "ground_state": {"method": "r²SCAN", "program": "dft", "energy_above_hull_meV_per_atom": 17, "magnetic_order": "ferromagnetic"}, "notes_on_the_results": {"notes": ["The parameters are for atoms at rest. Velocities are for the γ ray of 73 keV. The splitting has the sign of eQVzz, for the ground level's tabulated quadrupole moment Q of +751 mb (Stone, IAEA, INDC(NDS)-0833, 2021).", "At Ir the calculation gives a contact hyperfine field of −27.7 T, counted as positive along the crystal's net spin moment.", "By Löwdin's projections in the DFT code, Ir's d orbitals hold 8.06 electrons, and dxy + dx²−y² − (dxz + dyz)/2 − dz² is −0.01, with z along the axis of Vzz. These counts move charge from anions to cations, so they compare only between sites with like neighbours, and to about 0.03 electron. A positive imbalance makes Vzz more positive, but uneven p orbitals, which aren't counted, often outweigh it.", "The isomer shift is against Ir metal, from the density at the nucleus by a straight line that is fitted to the measured shifts of 7 sites. So few sites make the known error itself unsure, and five of them are complex ions, which we calculated in salts of our own choice."]}, "run_times": {"this_property": ["r²SCAN single point with electric field gradients (12 atoms, 1,296 k-points, spin-polarised): 7.2 min on 4 vCPUs (Intel Xeon).", "r²SCAN single point with electric field gradients on a coarser k-mesh as a check (12 atoms, 726 k-points, spin-polarised): 2.6 min on 4 vCPUs (Intel Xeon).", "r²SCAN single point (12 atoms, 784 k-points, spin-polarised): 58 s on 16 vCPUs (AMD EPYC).", "Together these used 55 vCPU-minutes."]}}